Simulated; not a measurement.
{"formula": "La12Co6Al", "space_group": "Im-3", "property": "magnetic ordering temperature, exchange couplings and magnons", "method": {"name": "r²SCAN linear response, with a classical Monte Carlo", "program": "The DFT code and UppASD 6.0.2"}, "notes": ["The spins are turned slightly, with all the electrons free to relax, and the energy is mapped on E = −Σ J e·e over pairs of unit vectors, so a positive J favours parallel spins.", "The model leaves out anisotropy, which can hold a collinear order against a small gain.", "The Curie–Weiss temperature is much rougher than an ordering temperature, and can have the wrong sign where couplings compete.", "A coupling's neighbours are the number of such pairs that an atom of its first site has, on average.", "The remaining notes are on the crystal's structure and ground state.", "r²SCAN puts the magnetic metals Cr, Fe and Co too low in energy beside many of their compounds, so one that has been made can seem unstable, most of all where that element is among its competing phases.", "r²SCAN can give a metal moments that are too large, or that the real one lacks, and can choose the wrong order."], "caution": "Some of these results are doubtful; see the notes after them.", "values": {"curie_temperature_K": null, "mean_field_temperature_K": null, "curie_weiss_temperature_K": 194, "model_keeps_the_order": false, "magnon_bandwidth_meV": null, "mean_spins_by_hirshfeld_partitioning_μB": {"Co": 0.84}, "chief_couplings": [{"pair": "Co–Co", "distance_Å": 2.26, "neighbours": 1, "spins": "parallel", "J_meV": 81.3}, {"pair": "Co–Co", "distance_Å": 4.11, "neighbours": 4, "spins": "67% opposed", "J_meV": -3.0}, {"pair": "Co–Co", "distance_Å": 6.31, "neighbours": 4, "spins": "67% opposed", "J_meV": 2.8}, {"pair": "Co–Co", "distance_Å": 6.53, "neighbours": 8, "spins": "67% opposed", "J_meV": -2.4}, {"pair": "Co–Co", "distance_Å": 8.1, "neighbours": 8, "spins": "67% opposed", "J_meV": -0.7}, {"pair": "Co–Co", "distance_Å": 10.16, "neighbours": 0.667, "spins": "parallel", "J_meV": -2.7}, {"pair": "Co–Co", "distance_Å": 10.16, "neighbours": 1.33, "spins": "parallel", "J_meV": -1.8}, {"pair": "Co–Co", "distance_Å": 10.16, "neighbours": 4, "spins": "parallel", "J_meV": -0.5}]}, "structure": {"cell": {"a": 10.159}, "sites": [["La", "24g", 0, 0.1904, 0.3084], ["Co", "12e", 0.1113, 0, 0.5], ["Al", "2a", 0, 0, 0]], "relaxed_in": "r²SCAN", "starting_structure": "a calculated one from the Alexandria database"}, "ground_state": {"method": "r²SCAN", "program": "dft", "energy_above_hull_meV_per_atom": 71, "magnetic_order": "ferrimagnetic", "kind_of_order_is_decided_in_this_method": false}, "notes_on_the_results": {"notes": ["In this calculation it is a metal. The moment on La (0.17 μB) counts as induced, and not as a spin. Induced moments are by Hirshfeld's partitioning. The spins of Co are given the atoms' own moments, by Hirshfeld's partitioning, since the DFT code's figure for the moment that turns with each is much smaller, or of the other sign. The magnons depend on that choice, and are rough.", "All of one atom's couplings add up to: Co +86.5 meV. In such a sum each counts as positive where it favours this order. The model fades them out between 12 and 24 Å, and each sum is of the faded ones, though the chief couplings are given whole. Pairs that the crystal's symmetry relates have different couplings in this order, which no Heisenberg model on a rigid lattice would give. The couplings are therefore averaged, and then add up to: Co +84.1 meV. In the model, parallel spins lie 17 meV per spin above this order, with the structure held.", "Cooled in UppASD, the model ends in a spiral or canted state, 6.5 meV per spin below this order. That gain is 13.4% of the cooled state's energy. In that state the Co–Co pairs at 6.53 Å that are opposed in this order have a mean cosine of 0.00, and the Co–Co pairs at 10.16 Å that are parallel in this order have a mean cosine of −1.00. That is for the averaged couplings. With those that were calculated, a small turn lowers this order's energy markedly, so a canted state or another order may lie lower.", "In a classical Monte Carlo (UppASD) the cooled state orders at 72 K, against 376 K in mean field. Since that state isn't the collinear order that was calculated, neither of its temperatures is given as a value. Couplings from small turns may not hold so far from the calculated order, so they suggest only that turning some spins would lower it. Moments this small change their size as they turn, which the model leaves out, so the temperatures may be wrong by a factor of two or more. In a ferrimagnet the Curie–Weiss temperature describes only the susceptibility far above the transition, and says little about the transition itself.", "The response is on a k-mesh of 216 points, with a smearing of 0.1 eV.", "A metal's distant couplings converge slowly. In our test on 142 metals of up to 16 atoms, by the force theorem, a k-mesh 1.5 times as fine, with the couplings faded out by 36 Å, changed the mean-field temperature by a median 1%. It changed those stiffnesses and magnon speeds that we would give as values by a median 3%, and one in ten by over 14%, and it reversed the order's stability against small turns in 9 of the metals.", "The remaining notes are on the crystal's structure and ground state.", "The magnetic order is undecided, since the lowest states are too close to rank with confidence.", "A non-collinear magnetic order, of which none was calculated, is likely to be lower."]}, "run_times": {"this_property": ["r²SCAN single point (19 atoms, 3×3×3 k-mesh, spin-polarised, light settings): 36 s on 4 vCPUs (Intel Xeon).", "r²SCAN single point with exchange couplings (19 atoms, 6×6×6 k-mesh, spin-polarised): 17 min on 16 vCPUs (Intel Xeon).", "UppASD, classical Heisenberg Monte Carlo temperature scan with the model's ground state (6 spins and 1,959 couplings per cell, supercells of some thousands of spins): 4.0 min on 2 vCPUs (AMD EPYC).", "Together these used 4.7 vCPU-hours."]}}